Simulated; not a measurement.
{"formula": "Ta3MnFe8", "space_group": "R3m", "property": "plasma frequency and Fermi velocity", "method": {"name": "r²SCAN", "program": "The DFT code and BoltzTraP2 26.3.1", "known_error": "In our tests on 28 metals, its plasma frequencies missed the measured ones by 13% in the median and were mostly too high, most of all in the magnets Fe and FeSn, at 1.7 and 2.6 times the measured."}, "notes": ["BoltzTraP2 interpolated the bands from 396 irreducible k-points. The sums over the Fermi surface are at 300 K, without spin–orbit coupling. The plasma frequency is Drude's, unscreened. All electrons are taken to have one mean free path λ, which isn't calculated. Correlations that make electrons heavier are left out.", "These are the figures of the magnetic order that is given, and can change much with that order.", "The remaining notes are on the crystal's structure and ground state.", "r²SCAN can give a metal moments that are too large, or that the real one lacks, and can choose the wrong order."], "structure": {"cell": {"a": 4.819, "c": 23.648}, "sites": [["Ta", "3a", 0, 0, 0], ["Ta", "3a", 0, 0, 0.1269], ["Ta", "3a", 0, 0, 0.5065], ["Mn", "3a", 0, 0, 0.6282], ["Fe", "3a", 0, 0, 0.3152], ["Fe", "3a", 0, 0, 0.8151], ["Fe", "9b", 0.1667, 0.8333, 0.3985], ["Fe", "9b", 0.1671, 0.8329, 0.8987]], "relaxed_in": "r²SCAN", "starting_structure": "a calculated one from the Alexandria database"}, "values": {"plasma_frequency_eV": 3.12, "rms_fermi_velocity_1e5_m_per_s": 3.0, "resistivity_times_mean_free_path_1e-16_ohm_m2": 15.9, "lowest_plasma_frequency_eV": 2.85, "highest_plasma_frequency_eV": 3.25, "resistivity_times_mean_free_path_along_best_axis_1e-16_ohm_m2": 14.6, "resistivity_times_mean_free_path_along_worst_axis_1e-16_ohm_m2": 19.6, "spin_polarisation_of_current_percent": 3}, "ground_state": {"method": "r²SCAN", "program": "dft", "energy_above_hull_meV_per_atom": 0, "magnetic_order": "ferrimagnetic"}, "notes_on_the_results": {"notes": ["The plasma frequency is 3.25 eV in the ab plane and 2.85 along c, with a root mean square of 3.12.", "The resistivity times λ is 14.6 × 10⁻¹⁶ Ω m² in the ab plane and 19.6 along c, with a harmonic mean of 15.9.", "The mean plasma frequency is 2.24 eV for the majority spin and 2.17 eV for the minority spin, which add in squares. In these sums the two spins have 0.31 and 0.24 states per eV and atom, with root-mean-square velocities of 2.88 and 3.15 × 10⁵ m/s. With one relaxation time, the current's spin polarisation is 3%, in favour of the majority spin."]}, "run_times": {"this_property": ["r²SCAN single point with band energies, 6 runs (12 atoms, 500 k-points, spin-polarised): from 24 s (bands at 58 k-points) to 76 s (bands at 320 k-points) on 16 vCPUs (AMD EPYC), summing to 4.9 min.", "BoltzTraP2, band interpolation and Boltzmann transport, 3 runs (12 atoms, 16 bands): from 6 s (58 irreducible k-points) to 7 s (396 irreducible k-points) on 4 vCPUs (AMD EPYC), summing to 19 s.", "Together these used 79 vCPU-minutes."]}}